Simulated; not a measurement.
{"subject": "Diffusion of one Ce adatom on Ag(111)", "series": ["Adatoms on Ag(111), in which the adatom changes", "Ce adatoms on metals' close-packed faces, in which the substrate's metal changes"], "substrate": "The cell has Ag₆₄ and one adatom, in 11.53 × 11.53 Å at 60°, and is 22.6 Å high. It was cut from the fcc crystal (a = 4.077 Å in r²SCAN+rVV10), with close-packed rows along x, and its lowest 32 atoms are held. The clean slab was relaxed in each semilocal method, also from one random shake, which found nothing lower by over 0.02 eV. No other reconstruction was tried, whatever the real face does.", "method": {"r²SCAN+rVV10": "Plane-wave PAW in the DFT code, with a cutoff of 450 eV (the middle of a smooth one), 3 × 3 k-points centred on Γ, Gaussian smearing of 0.15 eV extrapolated to zero, and a dipole correction. Spin is collinear, with a free moment. Each site and saddle is converged to 0.03 eV/Å on DFT's own forces, and each saddle's DFT curvature along its path is negative or nearly zero, unless a doubt says otherwise. Forces had an SCF tolerance of 1e-6 eV an atom, which is looser than the default. Each energy had the default, and the program's search for lower electronic states.", "PBEsol": "Converged in the same way at its own lattice constant (-0.6%), with a cutoff of 420 eV. Its points began at r²SCAN+rVV10's, and it had no search of its own for other sites or paths.", "RPBE": "Converged in the same way at its own lattice constant (+3.3%), with a cutoff of 420 eV. Its points began at r²SCAN+rVV10's, and it had no search of its own for other sites or paths.", "search": "The learned potential PET-MAD-S v1.6.0 and then PET-OMat-S v1.0.0, corrected to this case's 17 r²SCAN+rVV10 points, proposed the structures. From 6 unlike places it found 2 sites and traced 1 path between sites, and 6 exchanges with one surface atom, of which DFT followed the lowest if it came within about 0.6 eV of the hops. Every energy here is DFT's, but which sites a saddle joins, and the stability of each point in other directions, rest on that corrected potential. An exchange that DFT didn't follow can still end far below the adatom's lowest site.", "left_out": "The energies have no zero-point or thermal part, and no spin–orbit coupling. The cell is neutral, and the surface has no defects but those named."}, "known_errors": ["Against 87 measured barriers on flat faces, mostly of metals, r²SCAN+rVV10's median error is 26% (0.08 eV), more often too high than too low, which misses our mark of 20%. Between cases that share an adatom or a substrate and differ by over 0.1 eV, it has the right order in 169 of 186 pairs, with a mean error of 47% of the mean difference. The measurements have errors too, and those of different laboratories sometimes differ severalfold. On the 67 that all three have, the median errors are 25% in r²SCAN+rVV10, 26% in PBEsol and 19% in RPBE.", "Against 26 measured adsorption energies of metal atoms, nearly all on metals, r²SCAN+rVV10's median error is 26% (0.53 eV; always guessing the measured median gives 15%), and it binds too strongly in 21. That misses our mark of 10%.", "A harder search from other starts, begun on another potential, was made for 24 random cases of this sort. It changed none of 31 barriers by over 0.03 eV, and 2 more had a value in only one of the searches. Rearranged structures are only met by chance, and it met one over 0.1 eV below the usual search's lowest in 1 of those cases. In one its lowest site was 1.6 eV (20%) higher.", "In 15 random cases on flat metals, two more layers with a finer k-mesh and more vacuum changed barriers by a mean of 0.01 eV (2% of their mean size) and at most 0.03 eV, and adsorption energies by a mean of 0.04 eV (1% or less of their mean size) and at most 0.14 eV. In 1 case the larger cell gave no barrier. In one more the two cells' lowest sites were unlike structures, 2.8 eV apart.", "In 11 random cases on flat metals, a wider cell changed barriers by a mean of 0.01 eV (3% of their mean size) and at most 0.07 eV, and adsorption energies by a mean of 0.04 eV (1% of their mean size) and at most 0.11 eV. In one more the two cells' lowest sites were unlike structures, 1.1 eV apart."], "meanings": "An adsorption energy is from the clean slab and the free atom, and is negative where the atom binds. A barrier for hopping is the highest saddle on the lowest route that was found from the adatom's lowest site to a copy of it, less that site's energy. A structure counts as rearranged, and not as a site, if an atom of the slab has left its place, or if the adatom lies over 2 Å below where it would touch the slab from above (by covalent radii).", "energies_eV": {"barrier for hopping, in the easiest direction": {"r²SCAN+rVV10": 0.017, "PBEsol": 0.025, "RPBE": 0.01}, "adsorption energy": {"r²SCAN+rVV10": -3.467, "PBEsol": -3.818, "RPBE": -2.619}}, "agreement_between_methods": ["The barrier for hopping spans 0.015 eV among these 3 methods, or 87% of their mean size.", "The adsorption energy spans 1.199 eV among these 3 methods, or 36% of their mean size.", "They agree on the sign of each energy that more than one of them gives."], "rates_per_second": {"about": "At 25, 100, 250 and 400 °C, for crossing one copy of that saddle from the site that its barrier counts from, by transition-state theory with no tunnelling or recrossing. Every method takes r²SCAN+rVV10's prefactors, which treat the adatom alone, on a held slab, as a quantum harmonic oscillator. The prefactors haven't been checked against measurements, and an error of 0.1 eV in a barrier changes a rate 49-fold at 25 °C and 5.6-fold at 400 °C.", "hopping, in the easiest direction": {"prefactor": "8.9e11, 8.9e11, 8.9e11, 8.9e11 (from vibrations of 1.1, 1.2 and 3.0 THz at the site, and 1.5 and 3.1 THz across the saddle)", "note": "The barrier is under 3 kT from 25 °C in r²SCAN+rVV10, PBEsol and RPBE. The motion is then no longer by separate hops, and the rate is only a scale.", "r²SCAN+rVV10": "4.6e11, 5.2e11, 6.1e11, 6.6e11", "PBEsol": "3.4e11, 4.1e11, 5.1e11, 5.8e11", "RPBE": "6.0e11, 6.5e11, 7.1e11, 7.5e11", "fastest_over_slowest": "1.8, 1.6, 1.4, 1.3"}}, "routes_in_r²SCAN+rVV10": {"barrier for hopping, in the easiest direction": "Routes of this height span the whole plane. On the corrected potential one of them has 2 moves, of 1.7 and 1.5 Å, and advances by (-2.9, 0.0) Å."}, "sites_and_saddles_in_r²SCAN+rVV10": {"lowest site": {"place": "an hcp hollow (above an atom of the second layer)", "nearest_neighbours_A": "1 Ag at 2.94, 2 Ag at 2.95", "height_over_the_clean_slab's_outermost_atom_A": 2.3, "most_displaced_atom_of_the_slab": "Ag, by 0.11 Å", "adatom's_Bader_charge_e": 1.34, "adatom's_Hirshfeld_moment_muB": 1.73, "cell's_moment_muB": 2.05, "change_in_the_work_function_eV": -1.67, "atoms_around_the_adatom_A": "Ce 0.00 0.00 0.00; Ag 1.50 0.87 -2.38; Ag -1.51 0.87 -2.38; Ag 0.00 -1.74 -2.38; Ag 2.85 -1.65 -2.25; Ag 0.00 3.29 -2.25; Ag -2.85 -1.65 -2.25"}, "saddle of the hop": {"energy_over_the_lowest_site_eV": 0.017, "place": "a bridge", "nearest_neighbours_A": "1 Ag at 2.88, 1 Ag at 2.89, 1 Ag at 3.29, 1 Ag at 3.36", "height_over_the_clean_slab's_outermost_atom_A": 2.3, "most_displaced_atom_of_the_slab": "Ag, by 0.17 Å", "adatom's_Bader_charge_e": 1.34, "adatom's_Hirshfeld_moment_muB": 1.75, "cell's_moment_muB": 2.12, "change_in_the_work_function_eV": -1.67, "adatom's_rough_share_of_the_motion_along_the_path": 0.95, "atoms_around_the_adatom_A": "Ce 0.00 0.00 0.00; Ag 0.72 1.37 -2.44; Ag -0.82 -1.31 -2.43; Ag 2.07 -1.20 -2.26; Ag -2.17 1.25 -2.24; Ag 3.55 1.27 -2.26; Ag 0.68 -3.71 -2.27"}, "other site 1": {"energy_over_the_lowest_site_eV": 0.007, "place": "0.2 Å from an fcc hollow (above no atom of the second layer)", "nearest_neighbours_A": "2 Ag at 2.93, 1 Ag at 3.02", "height_over_the_clean_slab's_outermost_atom_A": 2.31, "most_displaced_atom_of_the_slab": "Ag, by 0.13 Å", "adatom's_Bader_charge_e": 1.33, "adatom's_Hirshfeld_moment_muB": 1.75, "cell's_moment_muB": 2.11, "change_in_the_work_function_eV": -1.68, "atoms_around_the_adatom_A": "Ce 0.00 0.00 0.00; Ag -1.34 -0.97 -2.41; Ag 0.17 1.65 -2.42; Ag 1.63 -0.94 -2.35; Ag -2.68 1.55 -2.25; Ag 0.16 -3.39 -2.26; Ag 3.02 1.56 -2.26"}}, "clean_surface": {"work_function_eV": {"r²SCAN+rVV10": 4.53, "PBEsol": 4.61, "RPBE": 4.25}, "top_layer's_d_band_centre_from_the_Fermi_level_eV": {"r²SCAN+rVV10": {"Ag": -4.45}}}, "free_atom": {"moment_muB": {"r²SCAN+rVV10": 2.0, "PBEsol": 2.0, "RPBE": 2.0}, "note": "Each is that method's lowest state, while the real atom has 1 unpaired electrons (by ASE's table)."}, "run_times": ["r²SCAN+rVV10 relaxation of a bulk metal in the DFT code (1 atoms): 8 s on 8 vCPUs (AMD EPYC).", "r²SCAN+rVV10 relaxation of a clean slab (64 atoms): 305 s on 16 vCPUs (AMD EPYC).", "search for sites and paths on the learned potential PET-MAD-S v1.6.0 (65 atoms): 219 s on 8 vCPUs (Intel Xeon).", "r²SCAN+rVV10 single points that steer the search in the DFT code, 6 runs (65 atoms): 324 to 1,585 s each on 16 vCPUs (AMD EPYC).", "search for sites and paths on the learned potential PET-OMat-S v1.0.0, corrected to the DFT points so far, 5 runs (65 atoms): 29 to 290 s each on 8 vCPUs (AMD EPYC, Intel Xeon).", "r²SCAN+rVV10 points that settle a minimum, and its search for lower states, in the DFT code, 2 runs (65 atoms): 3,850 to 4,769 s each on 16 vCPUs (AMD EPYC).", "r²SCAN+rVV10 points that settle a saddle, and its search for lower states, in the DFT code (65 atoms): 5,082 s on 16 vCPUs (AMD EPYC).", "r²SCAN+rVV10 single point of a clean slab, with the search for lower states, in the DFT code (64 atoms): 282 s on 16 vCPUs (AMD EPYC).", "r²SCAN+rVV10 states of a free atom in the DFT code (1 atoms): 455 s on 8 vCPUs (AMD EPYC).", "r²SCAN+rVV10 single points for the adatom's vibrations in the DFT code, 2 runs (65 atoms): 2,174 to 3,453 s each on 16 vCPUs (AMD EPYC).", "PBEsol relaxation of a bulk metal in the DFT code (1 atoms): 8 s on 8 vCPUs (AMD EPYC).", "PBEsol relaxation of a clean slab, 2 runs (64 atoms): 17 to 150 s each on 16 vCPUs (AMD EPYC).", "PBEsol single point of a clean slab, with the search for lower states, in the DFT code (64 atoms): 175 s on 16 vCPUs (AMD EPYC).", "PBEsol states of a free atom in the DFT code (1 atoms): 78 s on 8 vCPUs (AMD EPYC).", "PBEsol points that settle a minimum, and its search for lower states, in the DFT code, 2 runs (65 atoms): 433 to 728 s each on 16 vCPUs (AMD EPYC).", "PBEsol points that settle a saddle, and its search for lower states, in the DFT code (65 atoms): 749 s on 16 vCPUs (AMD EPYC).", "RPBE relaxation of a bulk metal in the DFT code (1 atoms): 8 s on 8 vCPUs (AMD EPYC).", "RPBE relaxation of a clean slab, 2 runs (64 atoms): 17 to 169 s each on 16 vCPUs (AMD EPYC).", "RPBE single point of a clean slab, with the search for lower states, in the DFT code (64 atoms): 179 s on 16 vCPUs (AMD EPYC).", "RPBE states of a free atom in the DFT code (1 atoms): 94 s on 8 vCPUs (AMD EPYC).", "RPBE points that settle a minimum, and its search for lower states, in the DFT code, 2 runs (65 atoms): 2,430 to 3,157 s each on 16 vCPUs (AMD EPYC).", "RPBE points that settle a saddle, and its search for lower states, in the DFT code (65 atoms): 2,809 s on 16 vCPUs (AMD EPYC)."]}